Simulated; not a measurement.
{"formula": "Co12Ni17", "space_group": "I-43m", "property": "Bader charges", "method": {"name": "r²SCAN, with Bader's analysis of the density", "program": "our DFT code", "known_error": "In our tests on over 100 crystals, our DFT code's and VASP's mean charges of an element differed by 0.01 e in the median, and by about 0.3 e at most, in perchlorates, where our DFT code's match a calculation with all the electrons."}, "notes": ["Sites are numbered by element in the order of the structure's list, and are given only where an element's atoms differ by 0.05 e or more.", "A Bader charge is not an oxidation state: in a salt it's usually smaller, and in an alloy it also counts how the atoms share the space.", "Our own script averages the atoms' charges, and gives any maximum of the density on a bond between two like atoms of a non-metal or metalloid to those atoms.", "Electrons between the atoms, as in an electride, count as an atom's unless the density has a maximum there.", "The remaining notes are on the crystal's structure and ground state.", "r²SCAN puts the magnetic metals Cr, Fe and Co too low in energy beside many of their compounds, so one that has been made can seem unstable, most of all where that element is among its competing phases.", "r²SCAN can give a metal moments that are too large, or that the real one lacks, and can choose the wrong order."], "structure": {"cell": {"a": 8.555}, "sites": [["Co", "24g", 0.0917, 0.0917, 0.7189], ["Ni", "2a", 0, 0, 0], ["Ni", "8c", 0.1756, 0.1756, 0.1756], ["Ni", "24g", 0.1421, 0.1421, 0.46]], "relaxed_in": "r²SCAN", "starting_structure": "a calculated one from the Open Quantum Materials Database"}, "values": {"mean_charges_e": {"Co": 0.08, "Ni": -0.06}, "charges_of_unlike_sites_e": {"Ni1": 0.02, "Ni2": -0.01, "Ni3": -0.08}, "mean_basin_volumes_Å3": {"Co": 10.4, "Ni": 11.1}}, "ground_state": {"method": "r²SCAN", "program": "our DFT code", "energy_above_hull_meV_per_atom": 82, "magnetic_order": "ferromagnetic"}, "run_times": {"this_property": ["Our DFT code, r²SCAN single point with Bader charges (29 atoms, 7×7×7 k-mesh, spin-polarised): 3.8 min on 16 vCPUs (Intel Xeon)."]}}